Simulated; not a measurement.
{"formula": "BaSnS2", "space_group": "P2_1/c", "property": "relaxed structure and ground state", "method": {"name": "revPBE+D3", "program": "dft", "in_general": "The crystal is relaxed with density functional theory in a plane-wave PAW code, using revPBE+D3, with spin. That is revPBE, a GGA functional, with the D3(BJ) correction for dispersion forces. DFT starts from a learned potential's guess (PET-MAD or PET-OMat) where that lies near the starting structure, and from the starting structure too where the guess goes far. A few collinear magnetic orders are tried wherever a moment survives, and the relaxation keeps the starting symmetry unless such an order lowers it. All this is at 0 K, for perfectly ordered crystals, without zero-point energy, spin–orbit coupling or a Hubbard U."}, "values": {"volume_Å3_per_atom": 27.98, "density_g_per_cm3": 4.75, "formation_energy_eV_per_atom": -1.406, "band_gap_eV": 1.77, "least_direct_gap_eV": 1.87, "magnetic_order": "none"}, "structure": {"cell": {"a": 6.088, "b": 11.965, "c": 6.2, "beta": 97.57}, "sites": [["Ba", "4e", 0.0697, 0.1171, 0.2671], ["Sn", "4e", 0.4471, 0.6309, 0.6864], ["S", "4e", 0.132, 0.1261, 0.7753], ["S", "4e", 0.4177, 0.6551, 0.1057]], "relaxed_in": "revPBE+D3", "starting_structure": "a measured one from the Crystallography Open Database", "before_relaxation": {"space_group": "P2_1/c", "cell": {"a": 6.085, "b": 12.14, "c": 6.236, "beta": 97.06}, "sites": [["Ba", "4e", 0.0567, 0.1204, 0.2589], ["Sn", "4e", 0.4588, 0.6307, 0.6982], ["S", "4e", 0.1249, 0.1239, 0.7668], ["S", "4e", 0.4301, 0.6619, 0.1084]]}}, "measured": ["Measured at an unlisted temperature: a = 6.085 Å, b = 12.140 Å, c = 6.236 Å and β = 97.06° (Iglesias and Steinfink, Acta Crystallographica B 29, 1480, 1973; COD 2106986). The relaxed volume is 2.1% smaller. In the measured cell, the relaxed fractional coordinates put every atom within 0.12 Å of its measured place."], "notes_on_the_results": {"notes": ["Relaxed BaSnS₂: space group P2_1/c, 16 atoms in the primitive cell, 27.98 Å³ per atom, 4.75 g/cm³", "Neighbours: Ba has 6 S at 3.10 to 3.20 Å. Sn has 3 S (1 at 2.54, 1 at 2.61 and 1 at 2.65 Å) [SnS₃ trigonal pyramid]. S1 has 1 Sn at 2.54 Å and 4 Ba (1 at 3.10, 2 at 3.12 and 1 at 3.16 Å). S2 has 2 Sn at 2.61 and 2.65 Å (106° apart) and 2 Ba at 3.15 and 3.20 Å. The shortest Ba–Sn distance is 3.83 Å and Sn–Sn 4.00 Å.", "Formation energy: −1.406 eV per atom, from bcc Ba (space group Im-3m), white Sn (space group I4_1/amd; revPBE+D3 puts this form 96 meV per atom lower than grey Sn) and orthorhombic S₈ (space group Fddd).", "Magnetism: no moments survive from a start with parallel spins.", "Band gap (revPBE+D3): 1.77 eV, indirect, from a point near k = (0.46, 0, −0.36) to a point near k = (0.29, 0, 0.39). At their nearest, the two edges' k-points lie 0.26 Å⁻¹ apart. The least direct gap is 1.87 eV, at a point near k = (0.53, 0, −0.38). Here k is in the reciprocal axes of the conventional cell."]}, "run_times": {"this_calculation": ["revPBE+D3 single point, 2 runs (16 atoms): 10 s (18 k-points, spin-polarised) and 16 s (84 k-points) on 4 vCPUs (AMD EPYC).", "revPBE+D3 relaxation (16 atoms, 18 k-points, 7 steps): 15 s on 4 vCPUs (AMD EPYC).", "revPBE+D3 single point with band energies (16 atoms, 20 k-points, bands at 63 k-points): 9 s on 16 vCPUs (Intel Xeon).", "revPBE+D3 single point with band energies, 3 runs (16 atoms, 20 k-points): from 9 s (bands at 11 k-points) to 15 s (bands at 44 k-points) on 4 vCPUs (AMD EPYC), summing to 37 s.", "s-dftd3, D3 dispersion energies at several volumes (16 atoms): 1 s on 4 vCPUs (AMD EPYC).", "Together these used 7.7 vCPU-minutes."]}}